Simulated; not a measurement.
{"formula": "Be2SnGeP4", "space_group": "I-4", "property": "phonon spectrum", "method": {"name": "harmonic phonons by finite displacements in r²SCAN", "program": "The DFT code for the forces and phonopy 4.13 for the interpolation, with our own scripts for the force constants and sums", "known_error": "In our tests of r²SCAN on insulators without moments, the highest optical frequency at Γ, without any longitudinal shift, was typically 1.3% from the measured one (91 crystals) and the entropy at 298 K 1.2% (62), with nine in ten within about 6 and 4%, but one soft polar mode was 30% too low."}, "notes": ["The force constants are from frozen waves at 4 distinct wavevectors, on a superlattice that is at least 10 Å across.", "The LO–TO splitting is from Born charges and ε∞ found by perturbation theory with r²SCAN.", "The optical frequencies at Γ are without the shift of the longitudinal modes.", "The sums over the modes are given whether or not the crystal survives to each temperature, and leave out anharmonicity and thermal expansion.", "An instability between the calculated wavevectors could be missed, as could a weak one to a uniform strain.", "The Debye temperature is that of a Debye spectrum with the same mean frequency, and can lie far from the usual one, which rests on the sound waves.", "The dispersion's lines are in the reciprocal axes of the conventional cell, and run from Γ up to the wave that doubles the primitive cell. A point with * is interpolated, which is least sure for the lowest branches, and can make a real mode imaginary. At ζ = 0 the longitudinal modes have their shift for that direction.", "Wavevectors q are in the reciprocal axes of the conventional cell.", "The values leave out spin–orbit coupling.", "The remaining notes are on the crystal's structure and ground state.", "The gap in r²SCAN is typically 20 to 30% too narrow, by our tests."], "values": {"has_imaginary_modes": false, "highest_frequency_cm-1": 609, "optical_frequencies_at_gamma_cm-1": [122, 122, 155, 198, 222, 222, 312, 326, 329, 329, 359, 360, 360, 365, 379, 498, 498, 554, 555, 555, 594], "highest_longitudinal_frequency_at_gamma_cm-1": 609, "frequencies_at_zone_boundary_cm-1": {"q = (1/2, 1/2, 0)": [85, 87, 88, 107, 131, 134, 194, 197, 261, 261, 331, 344, 350, 358, 359, 368, 373, 373, 518, 522, 541, 544, 561, 598], "q = (0, 0, 1)": [87, 87, 112, 114, 114, 147, 189, 189, 232, 238, 344, 344, 354, 361, 361, 365, 366, 374, 516, 516, 550, 550, 565, 603], "q = (1/2, 0, 1/2)": [91, 103, 112, 138, 144, 151, 204, 219, 228, 266, 312, 320, 335, 349, 368, 372, 378, 379, 512, 519, 528, 549, 556, 577]}, "dispersion_cm-1": {"(ζ, 0, 0)": {"ζ = 0": [0, 0, 0, 122, 122, 155, 198, 222, 226, 312, 326, 329, 331, 359, 360, 363, 365, 379, 498, 501, 554, 555, 569, 594], "ζ = 1/4*": [57, 69, 85, 126, 134, 149, 188, 223, 228, 302, 315, 329, 337, 350, 358, 368, 372, 381, 504, 508, 538, 554, 565, 585], "ζ = 1/2*": [92, 102, 109, 134, 148, 162, 189, 217, 234, 276, 298, 325, 334, 351, 370, 371, 377, 379, 514, 519, 525, 548, 558, 577], "ζ = 3/4*": [96, 98, 106, 130, 131, 151, 192, 200, 242, 245, 315, 338, 341, 357, 368, 370, 374, 378, 518, 520, 543, 548, 555, 590], "ζ = 1": [87, 87, 112, 114, 114, 147, 189, 189, 232, 238, 344, 344, 354, 361, 361, 365, 366, 374, 516, 516, 550, 550, 565, 603]}, "(ζ, ζ, 0)": {"ζ = 0": [0, 0, 0, 122, 122, 155, 198, 222, 226, 312, 326, 329, 331, 359, 360, 363, 365, 379, 498, 501, 554, 555, 569, 594], "ζ = 1/8*": [38, 45, 69, 121, 131, 150, 190, 225, 226, 306, 320, 329, 339, 352, 357, 362, 372, 382, 501, 505, 545, 555, 567, 590], "ζ = 1/4*": [69, 84, 108, 119, 136, 143, 179, 221, 228, 298, 319, 328, 347, 349, 356, 363, 378, 382, 507, 513, 537, 554, 559, 586], "ζ = 3/8*": [84, 91, 101, 122, 125, 137, 179, 215, 236, 282, 327, 335, 348, 354, 362, 368, 373, 377, 515, 519, 542, 548, 556, 592], "ζ = 1/2": [85, 87, 88, 107, 131, 134, 194, 197, 261, 261, 331, 344, 350, 358, 359, 368, 373, 373, 518, 522, 541, 544, 561, 598]}, "(0, 0, ζ)": {"ζ = 0": [0, 0, 0, 122, 122, 157, 205, 222, 222, 312, 326, 329, 329, 359, 360, 360, 365, 384, 498, 498, 555, 555, 558, 609], "ζ = 1/4*": [30, 30, 49, 121, 121, 154, 202, 218, 218, 310, 327, 332, 332, 352, 360, 360, 373, 383, 500, 500, 554, 554, 559, 608], "ζ = 1/2*": [58, 58, 89, 117, 117, 148, 199, 206, 206, 294, 335, 338, 338, 352, 360, 360, 375, 382, 507, 507, 553, 553, 562, 606], "ζ = 3/4*": [79, 79, 109, 114, 114, 146, 194, 194, 208, 267, 343, 343, 346, 359, 361, 361, 370, 379, 513, 513, 550, 550, 564, 604], "ζ = 1": [87, 87, 112, 114, 114, 147, 189, 189, 232, 238, 344, 344, 354, 361, 361, 365, 366, 374, 516, 516, 550, 550, 565, 603]}}, "density_of_states": {"bin_width_cm-1": 40, "percent_of_modes": [0, 2, 12, 11, 5, 7, 4, 5, 14, 16, 0, 0, 7, 13, 5, 0]}, "mean_frequency_cm-1": 320, "mean_frequency_by_element_cm-1": {"Be": 491, "Sn": 147, "Ge": 199, "P": 308}, "debye_temperature_of_the_mean_frequency_K": 614, "widest_gap_cm-1": 114, "branch_groups": [{"branches": 6, "range_cm-1": [0, 162], "kinetic_energy_percent": {"Sn": 40, "Ge": 32, "P": 26}}, {"branches": 12, "range_cm-1": [177, 384], "kinetic_energy_percent": {"P": 79}}, {"branches": 5, "range_cm-1": [498, 569], "kinetic_energy_percent": {"Be": 84, "P": 16}}, {"branches": 1, "range_cm-1": [577, 609], "kinetic_energy_percent": {"Be": 82, "P": 18}}], "zero_point_energy_meV_per_atom": 59.5, "vibrational_free_energy_meV_per_atom": {"50 K": 59, "100 K": 58, "200 K": 48, "298 K": 30, "600 K": -62, "1000 K": -240}, "vibrational_entropy_J_per_K_mol_atoms": {"50 K": 1.4, "100 K": 5.2, "200 K": 13.6, "298 K": 20.9, "600 K": 36.3, "1000 K": 48.6}, "isochoric_heat_capacity_J_per_K_mol_atoms": {"50 K": 3.2, "100 K": 8.4, "200 K": 16.2, "298 K": 20.0, "600 K": 23.5, "1000 K": 24.4}, "isochoric_specific_heat_at_298_K_J_per_g_K": 0.48, "mean_on_site_force_constant_N_per_m": {"Be": 136, "Sn": 215, "Ge": 216, "P": 196}, "rms_displacement_along_one_axis_at_298_K_Å": {"Be": 0.089, "Sn": 0.078, "Ge": 0.076, "P": 0.077}, "rms_displacement_along_one_axis_at_0_K_Å": {"Be": 0.067, "Sn": 0.036, "Ge": 0.039, "P": 0.047}, "rms_displacement_by_axis_at_298_K_Å": {"Be": {"c": 0.089, "perpendicular to c": 0.089}, "Sn": {"c": 0.079, "perpendicular to c": 0.077}, "Ge": {"c": 0.076, "perpendicular to c": 0.076}, "P": {"c": 0.077, "perpendicular to c": 0.077}}}, "structure": {"cell": {"a": 5.298, "c": 10.646}, "sites": [["Be", "2a", 0, 0, 0], ["Be", "2c", 0, 0.5, 0.25], ["Sn", "2b", 0, 0, 0.5], ["Ge", "2d", 0, 0.5, 0.75], ["P", "8g", 0.2121, 0.235, 0.1302]], "relaxed_in": "r²SCAN", "starting_structure": "a calculated one from the Open Quantum Materials Database"}, "ground_state": {"method": "r²SCAN", "program": "dft", "energy_above_hull_meV_per_atom": 15, "magnetic_order": "none"}, "notes_on_the_results": {"notes": ["The zone's boundary is listed only where a wave doubles the cell. The softest mode there has 64% of its kinetic energy on Sn, 22% on P and 13% on Ge. Sn moves furthest."]}, "run_times": {"this_property": ["r²SCAN single point, 15 runs (8 atoms, 6×6×6 k-mesh): 14 to 24 s each on 4 vCPUs (AMD EPYC), summing to 5.3 min.", "r²SCAN single point, 44 runs (16 atoms, 108 k-points): 8 to 30 s each on 16 vCPUs, summing to 9.7 min.", "r²SCAN DFPT permittivity and Born charges with their ground state (8 atoms, 144 k-points, further k-points of its own for the field's response): 13 s on 16 vCPUs (AMD EPYC).", "phonopy, phonon spectrum and thermal properties from given force constants (8 atoms): 3 s on 4 vCPUs (AMD EPYC).", "phonopy, phonon density of states from given force constants (8 atoms): 3 s on 4 vCPUs (AMD EPYC).", "phonopy, phonon dispersion from given force constants (8 atoms): 2 s on 4 vCPUs (AMD EPYC).", "Together these used 3.0 vCPU-hours."]}}